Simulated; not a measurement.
{"material": "SrHfO₃/Ba₀.₅Pb₀.₅SnO₃ on Ba₀.₅Pb₀.₅SnO₃(001)", "family": "junctions of perovskite oxides", "design": {"substrate": "Ba0.5Pb0.5SnO3", "face": "001", "first": "SrHfO3", "second": "Ba0.5Pb0.5SnO3"}, "junction": "SrHfO₃/Ba₀.₅Pb₀.₅SnO₃ on Ba₀.₅Pb₀.₅SnO₃(001)", "structure": "perovskite", "substrate": "Ba₀.₅Pb₀.₅SnO₃", "face": "(001)", "method": {"program": "dft", "version": "0.2.0 for most permittivities and relaxations of superlattices", "settings": "PAW at 520 eV. Each layer is relaxed in r²SCAN as a strained bulk crystal. Its band edges are those of a dielectric-dependent hybrid, which is PBE0 with its share of exact exchange set once to the inverse of the layer's electronic permittivity in r²SCAN. r²SCAN adds the shifts from a finer k-mesh and from spin–orbit coupling. The potentials at the atoms of an r²SCAN superlattice line up the two layers, whose middles are held while the interfaces relax, and the barriers are the mean of its two interfaces'."}, "check_against_measurements": {"summary": "The barrier for holes was compared with five measured junctions (Schafranek et al., 2011; Treske et al., 2015; Baniecki et al., 2017; Kim et al., 2019; Hoffmann et al., 2026), which are too few for a verdict. Two of the five are photoemission values that their authors think 0.3 and 0.4 eV too small, and two more junctions were left out since laboratories disagree. Its mean error was 0.58 eV in a value, more than the measured values' mean size of 0.34 eV, and 0.43 eV in a change between two junctions, which beats predicting no change (0.73 eV) only through one of the five. Two barriers calculated as 1.1 eV were measured as 0.16 and 0.30 eV, and one calculated as −0.54 eV as 0.15 eV. HSE06, which hadn't been chosen beforehand, did better on the same five, with 0.37 eV in a value and 0.16 eV in a change. The barrier for electrons did worse than predicting no change, with a mean error of 1.2 eV on six junctions, whose values were derived from valence offsets and gaps, or from tunnelling fits that their authors call underestimates (Kim et al., 2017 and 2019; Cho et al., 2021). Alloys and the gaps are unchecked.", "properties": {"barrier for holes": {"bar": "missed, with too few cases, an error in a change of 0.43 eV, against a bar of 0.35 and 0.73 for predicting no change, and an error in a value of 0.58 eV, against a bar of 0.17", "least_change_taken_as_resolved": "0.75 eV"}}, "failed": {"barrier for electrons": "an error in a change of 0.83 eV, against a bar of 0.13 and 0.27 for predicting no change"}}, "warnings": "An alloy is one small ordered cell, the interfaces are undoped, and the atoms don't vibrate. Whether a layer could be grown, or would relax its strain, separate or take another structure, is untested. Each bulk layer keeps a centre of inversion, so a ferroelectric is calculated unpolarised. The superlattice's free planes can polarise. In five junctions with a titanate, barring their moves in the plane changed the r²SCAN line-up by up to 0.05 eV. Relaxed in the DFT code's r²SCAN, eleven alloys' lattice constants lay from 0.1% below to 0.8% above the interpolated ones, so an alloy's strains can be out by that much. Two B cations in equal amounts are in rock-salt order, whose gap may be far from a random alloy's. The layers share an AO plane at one interface and a BO₂ plane at the other, and the barriers are the mean of the two. Those planes leave no charge even where the cations' valences differ, so any electron gas is left out.", "definitions": "The barrier for electrons is the second layer's conduction edge less the first's, and that for holes is the first's valence edge less the second's. Of the four methods, the last is the result, and the only one that the check against measurements speaks of. The substrate only sets the lattice in the plane. Strain is positive under tension, against a lattice that in an alloy is interpolated linearly between calculated ones.", "barriers_from_the_first_layer_into_the_second_eV": {"r²SCAN": {"electrons": -2.743, "holes": -0.063}, "HSE06": {"electrons": -2.968, "holes": -0.18}, "dielectric-dependent hybrid": {"electrons": -3.126, "holes": -0.395}, "that hybrid with spin–orbit coupling": {"electrons": -3.072, "holes": -0.336}}, "calculated_alignment": "straddling (type I)", "layers": [{"material": "SrHfO₃", "is_an_ordered_model_of_an_alloy": false, "strains_along_the_cell_vectors_in_the_plane_percent": [0.36, 0.36], "principal_strains_in_the_plane_percent": [0.36, 0.36], "strain_along_the_growth_percent": -0.31, "mean_bonds_A": {"Hf–O": 2.085}, "mean_B_O_B_angles_degrees": {"in the plane": 158.4, "across the plane": 156.9}, "electronic_permittivity_r2scan": 4.08, "share_of_exact_exchange": 0.245, "orbitals_of_the_edges_r2scan": {"valence": {"O 2p": 0.98, "Hf 5p": 0.008, "Hf 4f": 0.009}, "conduction": {"O 2p": 0.022, "Hf 5d": 0.977}}, "gap_eV": {"r²SCAN": 4.77, "HSE06": 5.843, "dielectric-dependent hybrid": 6.548, "that hybrid with spin–orbit coupling": 6.434}, "structure_before_relaxing_A": {"symbols": ["O", "O", "O", "O", "O", "O", "O", "O", "O", "O", "O", "O", "Hf", "Hf", "Hf", "Hf", "Sr", "Sr", "Sr", "Sr"], "cell": [[5.801, 0.0, 0.0], [0.0, 5.801, 0.0], [0.0, 0.0, 8.156233]], "positions": [[1.305225, 1.595275, -0.20391], [4.205725, 1.305225, 0.20391], [1.595275, 4.495775, -0.20391], [4.495775, 4.205725, 0.20391], [0.290045, 0.0, 2.039058], [2.610455, 2.9005, 2.039058], [1.305225, 1.595275, 4.282026], [4.205725, 1.305225, 3.874207], [1.595275, 4.495775, 4.282026], [4.495775, 4.205725, 3.874207], [-0.290045, 0.0, 6.117175], [3.190545, 2.9005, 6.117175], [0.0, 0.0, 0.0], [2.9005, 2.9005, 0.0], [0.0, 0.0, 4.078116], [2.9005, 2.9005, 4.078116], [2.9005, 0.0, 2.039058], [0.0, 2.9005, 2.039058], [2.9005, 0.0, 6.117175], [0.0, 2.9005, 6.117175]]}, "structure_after_relaxing_A": {"symbols": ["O", "O", "O", "O", "O", "O", "O", "O", "O", "O", "O", "O", "Hf", "Hf", "Hf", "Hf", "Sr", "Sr", "Sr", "Sr"], "cell": [[5.801, 0.0, 0.0], [0.0, 5.801, 0.0], [0.0, 0.0, 8.148919]], "positions": [[1.272678, 1.628771, 7.849143], [4.173178, 1.271729, 0.299776], [1.627822, 4.529271, 7.849143], [4.528322, 4.172229, 0.299776], [0.407424, 0.085832, 2.03723], [2.493076, 2.986332, 2.03723], [1.272678, 1.628771, 4.374236], [4.173178, 1.271729, 3.774683], [1.627822, 4.529271, 4.374236], [4.528322, 4.172229, 3.774683], [5.393576, -0.085832, 6.111689], [3.307924, 2.814668, 6.111689], [0.0, 0.0, 0.0], [2.9005, 2.9005, 0.0], [0.0, 0.0, 4.074459], [2.9005, 2.9005, 4.074459], [2.931967, -0.145799, 2.03723], [-0.031467, 2.754701, 2.03723], [2.869033, 0.145799, 6.111689], [0.031467, 3.046299, 6.111689]]}}, {"material": "Ba₀.₅Pb₀.₅SnO₃", "is_an_ordered_model_of_an_alloy": true, "strains_along_the_cell_vectors_in_the_plane_percent": [0.0, 0.0], "principal_strains_in_the_plane_percent": [0.0, 0.0], "strain_along_the_growth_percent": 0.37, "mean_bonds_A": {"Sn–O": 2.064}, "mean_B_O_B_angles_degrees": {"in the plane": 169.9, "across the plane": 165.9}, "electronic_permittivity_r2scan": 4.87, "share_of_exact_exchange": 0.205, "orbitals_of_the_edges_r2scan": {"valence": {"O 2p": 0.836, "Pb 6s": 0.15, "Pb 6p": 0.006}, "conduction": {"O 2s": 0.172, "O 2p": 0.174, "Sn 5s": 0.612, "Ba 6s": 0.011, "Pb 6s": 0.027}}, "gap_eV": {"r²SCAN": 1.965, "HSE06": 2.696, "dielectric-dependent hybrid": 3.028, "that hybrid with spin–orbit coupling": 3.025}, "structure_before_relaxing_A": {"symbols": ["O", "O", "O", "O", "O", "O", "O", "O", "O", "O", "O", "O", "Sn", "Sn", "Sn", "Sn", "Ba", "Pb", "Ba", "Pb"], "cell": [[5.801, 0.0, 0.0], [0.0, 5.801, 0.0], [0.0, 0.0, 8.203]], "positions": [[1.305225, 1.595275, -0.205096], [4.205725, 1.305225, 0.205096], [1.595275, 4.495775, -0.205096], [4.495775, 4.205725, 0.205096], [0.29002, 0.0, 2.05075], [2.61048, 2.9005, 2.05075], [1.305225, 1.595275, 4.306596], [4.205725, 1.305225, 3.896404], [1.595275, 4.495775, 4.306596], [4.495775, 4.205725, 3.896404], [-0.29002, 0.0, 6.15225], [3.19052, 2.9005, 6.15225], [0.0, 0.0, 0.0], [2.9005, 2.9005, 0.0], [0.0, 0.0, 4.1015], [2.9005, 2.9005, 4.1015], [2.9005, 0.0, 2.05075], [0.0, 2.9005, 2.05075], [2.9005, 0.0, 6.15225], [0.0, 2.9005, 6.15225]]}, "structure_after_relaxing_A": {"symbols": ["O", "O", "O", "O", "O", "O", "O", "O", "O", "O", "O", "O", "Sn", "Sn", "Sn", "Sn", "Ba", "Pb", "Ba", "Pb"], "cell": [[5.801, 0.0, 0.0], [0.0, 5.801, 0.0], [0.0, 0.0, 8.233284]], "positions": [[1.346088, 1.554399, 8.070616], [4.250444, 1.349955, 0.000765], [1.550556, 4.451045, 8.232518], [4.454912, 4.246601, 0.162667], [0.1122, 0.228698, 2.058321], [2.671036, 2.789172, 2.058321], [1.346088, 1.554399, 4.279309], [4.250444, 1.349955, 4.115876], [1.550556, 4.451045, 4.117407], [4.454912, 4.246601, 3.953974], [5.6888, -0.228698, 6.174963], [3.129964, 3.011828, 6.174963], [-0.0, 0.0, -0.0], [2.9005, 2.9005, -0.0], [-0.0, 0.0, 4.116642], [2.9005, 2.9005, 4.116642], [2.932734, -0.032411, 2.058321], [0.134153, 2.765682, 2.058321], [2.868266, 0.032411, 6.174963], [-0.134153, 3.035318, 6.174963]]}}], "superlattice": {"thicknesses_A": {"Ba₀.₅Pb₀.₅SnO₃": 22.6, "SrHfO₃": 26.5}, "atoms_held": [1, 3, 6, 8, 11, 14, 17, 20, 23, 26, 29, 31, 34, 36, 39, 42, 45, 48, 51, 53, 56, 59, 63, 66, 70, 73, 76, 79, 82, 85, 89, 92, 95, 98, 102, 105, 108, 111, 115, 118], "structure_before_relaxing_A": {"symbols": ["O", "O", "O", "O", "O", "O", "O", "O", "O", "O", "O", "O", "O", "O", "O", "O", "O", "O", "O", "O", "O", "O", "O", "O", "O", "O", "O", "O", "O", "O", "O", "O", "O", "Sn", "Sn", "Sn", "Sn", "Sn", "Sn", "Sn", "Sn", "Sn", "Sn", "Sn", "Ba", "Ba", "Ba", "Pb", "Pb", "Pb", "Ba", "Ba", "Pb", "Pb", "Pb", "O", "O", "O", "O", "O", "O", "O", "O", "O", "O", "O", "O", "O", "O", "O", "O", "O", "O", "O", "O", "O", "O", "O", "O", "O", "O", "O", "O", "O", "O", "O", "O", "O", "O", "O", "O", "O", "O", "O", "Hf", "Hf", "Hf", "Hf", "Hf", "Hf", "Hf", "Hf", "Hf", "Hf", "Hf", "Hf", "Hf", "Sr", "Sr", "Sr", "Sr", "Sr", "Sr", "Sr", "Sr", "Sr", "Sr", "Sr", "Sr", "Sr"], "cell": [[5.801, 0.0, 0.0], [0.0, 5.801, 0.0], [0.0, 0.0, 49.125518]], "positions": [[1.346088, 1.554399, 48.96285], [1.346088, 1.554399, 8.070616], [1.346088, 1.554399, 16.3039], [4.250444, 1.349955, 8.234049], [4.250444, 1.349955, 16.467333], [1.550556, 4.451045, 49.124752], [1.550556, 4.451045, 8.232518], [1.550556, 4.451045, 16.465802], [4.454912, 4.246601, 8.395951], [4.454912, 4.246601, 16.629235], [0.1122, 0.228698, 2.058321], [0.1122, 0.228698, 10.291605], [0.1122, 0.228698, 18.524889], [2.671036, 2.789172, 2.058321], [2.671036, 2.789172, 10.291605], [2.671036, 2.789172, 18.524889], [1.346088, 1.554399, 4.279309], [1.346088, 1.554399, 12.512593], [1.346088, 1.554399, 20.745877], [4.250444, 1.349955, 4.115876], [4.250444, 1.349955, 12.34916], [4.250444, 1.349955, 20.582444], [1.550556, 4.451045, 4.117407], [1.550556, 4.451045, 12.350691], [1.550556, 4.451045, 20.583975], [4.454912, 4.246601, 3.953974], [4.454912, 4.246601, 12.187258], [4.454912, 4.246601, 20.420542], [5.6888, 5.572302, 6.174963], [5.6888, 5.572302, 14.408247], [3.129964, 3.011828, 6.174963], [3.129964, 3.011828, 14.408247], [3.129964, 3.011828, 22.641531], [-0.0, -0.0, 0.0], [-0.0, -0.0, 8.233284], [-0.0, -0.0, 16.466568], [2.9005, 2.9005, 8.233284], [2.9005, 2.9005, 16.466568], [-0.0, -0.0, 4.116642], [-0.0, -0.0, 12.349926], [-0.0, -0.0, 20.58321], [2.9005, 2.9005, 4.116642], [2.9005, 2.9005, 12.349926], [2.9005, 2.9005, 20.58321], [2.932734, 5.768589, 2.058321], [2.932734, 5.768589, 10.291605], [2.932734, 5.768589, 18.524889], [0.134153, 2.765682, 2.058321], [0.134153, 2.765682, 10.291605], [0.134153, 2.765682, 18.524889], [2.868266, 0.032411, 6.174963], [2.868266, 0.032411, 14.408247], [5.666847, 3.035318, 6.174963], [5.666847, 3.035318, 14.408247], [5.666847, 3.035318, 22.641531], [1.272678, 1.628771, 24.378985], [1.272678, 1.628771, 32.527904], [1.272678, 1.628771, 40.676823], [4.173178, 1.271729, 24.978537], [4.173178, 1.271729, 33.127456], [4.173178, 1.271729, 41.276375], [4.173178, 1.271729, 0.299776], [1.627822, 4.529271, 24.378985], [1.627822, 4.529271, 32.527904], [1.627822, 4.529271, 40.676823], [4.528322, 4.172229, 24.978537], [4.528322, 4.172229, 33.127456], [4.528322, 4.172229, 41.276375], [4.528322, 4.172229, 0.299776], [0.407424, 0.085832, 26.715991], [0.407424, 0.085832, 34.86491], [0.407424, 0.085832, 43.013829], [2.493076, 2.986332, 26.715991], [2.493076, 2.986332, 34.86491], [2.493076, 2.986332, 43.013829], [1.272678, 1.628771, 29.052997], [1.272678, 1.628771, 37.201916], [1.272678, 1.628771, 45.350835], [4.173178, 1.271729, 28.453444], [4.173178, 1.271729, 36.602363], [4.173178, 1.271729, 44.751282], [1.627822, 4.529271, 29.052997], [1.627822, 4.529271, 37.201916], [1.627822, 4.529271, 45.350835], [4.528322, 4.172229, 28.453444], [4.528322, 4.172229, 36.602363], [4.528322, 4.172229, 44.751282], [5.393576, 5.715168, 22.641531], [5.393576, 5.715168, 30.79045], [5.393576, 5.715168, 38.939369], [5.393576, 5.715168, 47.088288], [3.307924, 2.814668, 30.79045], [3.307924, 2.814668, 38.939369], [3.307924, 2.814668, 47.088288], [-0.0, 0.0, 24.678761], [-0.0, 0.0, 32.82768], [-0.0, 0.0, 40.976599], [2.9005, 2.9005, 24.678761], [2.9005, 2.9005, 32.82768], [2.9005, 2.9005, 40.976599], [2.9005, 2.9005, 0.0], [-0.0, 0.0, 28.75322], [-0.0, 0.0, 36.902139], [-0.0, 0.0, 45.051058], [2.9005, 2.9005, 28.75322], [2.9005, 2.9005, 36.902139], [2.9005, 2.9005, 45.051058], [2.931967, 5.655201, 26.715991], [2.931967, 5.655201, 34.86491], [2.931967, 5.655201, 43.013829], [5.769533, 2.754701, 26.715991], [5.769533, 2.754701, 34.86491], [5.769533, 2.754701, 43.013829], [2.869033, 0.145799, 22.641531], [2.869033, 0.145799, 30.79045], [2.869033, 0.145799, 38.939369], [2.869033, 0.145799, 47.088288], [0.031467, 3.046299, 30.79045], [0.031467, 3.046299, 38.939369], [0.031467, 3.046299, 47.088288]]}, "structure_after_relaxing_A": {"symbols": ["O", "O", "O", "O", "O", "O", "O", "O", "O", "O", "O", "O", "O", "O", "O", "O", "O", "O", "O", "O", "O", "O", "O", "O", "O", "O", "O", "O", "O", "O", "O", "O", "O", "Sn", "Sn", "Sn", "Sn", "Sn", "Sn", "Sn", "Sn", "Sn", "Sn", "Sn", "Ba", "Ba", "Ba", "Pb", "Pb", "Pb", "Ba", "Ba", "Pb", "Pb", "Pb", "O", "O", "O", "O", "O", "O", "O", "O", "O", "O", "O", "O", "O", "O", "O", "O", "O", "O", "O", "O", "O", "O", "O", "O", "O", "O", "O", "O", "O", "O", "O", "O", "O", "O", "O", "O", "O", "O", "O", "Hf", "Hf", "Hf", "Hf", "Hf", "Hf", "Hf", "Hf", "Hf", "Hf", "Hf", "Hf", "Hf", "Sr", "Sr", "Sr", "Sr", "Sr", "Sr", "Sr", "Sr", "Sr", "Sr", "Sr", "Sr", "Sr"], "cell": [[5.801, 0.0, 0.0], [0.0, 5.801, 0.0], [0.0, 0.0, 49.125518]], "positions": [[1.363618, 1.531815, 48.854585], [1.346088, 1.554399, 8.070616], [1.507247, 1.384885, 16.303559], [4.250444, 1.349955, 8.234049], [4.404957, 1.520503, 16.517017], [1.564123, 4.4675, 48.909253], [1.550556, 4.451045, 8.232518], [1.362597, 4.277407, 16.420113], [4.454912, 4.246601, 8.395951], [4.286154, 4.405744, 16.625551], [0.189366, 0.200827, 2.06235], [0.1122, 0.228698, 10.291605], [0.163148, 0.193442, 18.532029], [2.642275, 2.827245, 2.076983], [2.671036, 2.789172, 10.291605], [2.613093, 2.842585, 18.535608], [1.327734, 1.561182, 4.316597], [1.346088, 1.554399, 12.512593], [1.295562, 1.615033, 20.831215], [4.254012, 1.349475, 4.05243], [4.250444, 1.349955, 12.34916], [4.165508, 1.284222, 20.495386], [1.559236, 4.460935, 4.172549], [1.550556, 4.451045, 12.350691], [1.6388, 4.554518, 20.771787], [4.469862, 4.227179, 3.937221], [4.454912, 4.246601, 12.187258], [4.540022, 4.175407, 20.304483], [5.66333, 5.581006, 6.177217], [5.6888, 5.572302, 14.408247], [3.144949, 2.997601, 6.172805], [3.129964, 3.011828, 14.408247], [3.215082, 2.921684, 22.608702], [0.000164, -0.003025, -0.020091], [0.0, 0.0, 8.233284], [-0.005373, 0.002111, 16.472106], [2.9005, 2.9005, 8.233284], [2.876955, 2.906355, 16.471821], [0.006636, -0.008774, 4.116622], [0.0, 0.0, 12.349926], [-0.020357, 0.005102, 20.59328], [2.882294, 2.898596, 4.116394], [2.9005, 2.9005, 12.349926], [2.919071, 2.925455, 20.588035], [2.931635, 5.759896, 2.048617], [2.932734, 5.768589, 10.291605], [2.90124, 5.787229, 18.527612], [0.047431, 2.740923, 2.130712], [0.134153, 2.765682, 10.291605], [0.047751, 2.792709, 18.480078], [2.871604, 0.035962, 6.177586], [2.868266, 0.032411, 14.408247], [5.675482, 3.035065, 6.187387], [5.666847, 3.035318, 14.408247], [5.807642, 2.983573, 22.564623], [1.267848, 1.653383, 24.391113], [1.272678, 1.628771, 32.527904], [1.273577, 1.626527, 40.671654], [4.163737, 1.281031, 24.902463], [4.173178, 1.271729, 33.127456], [4.172322, 1.27011, 41.27263], [4.263884, 1.344595, 0.097356], [1.681075, 4.599944, 24.463592], [1.627822, 4.529271, 32.527904], [1.6267, 4.527857, 40.684048], [4.527415, 4.193093, 24.988514], [4.528322, 4.172229, 33.127456], [4.528357, 4.171516, 41.277886], [4.475873, 4.243564, 0.232135], [0.379992, 0.121422, 26.703697], [0.407424, 0.085832, 34.86491], [0.397176, 0.101343, 43.015239], [2.507144, 2.962774, 26.704713], [2.493076, 2.986332, 34.86491], [2.497839, 2.968318, 43.009877], [1.271483, 1.634527, 29.048897], [1.272678, 1.628771, 37.201916], [1.253517, 1.645154, 45.351053], [4.168462, 1.276897, 28.459321], [4.173178, 1.271729, 36.602363], [4.156168, 1.253847, 44.801507], [1.625857, 4.536559, 29.027529], [1.627822, 4.529271, 37.201916], [1.654108, 4.552623, 45.300033], [4.528494, 4.177274, 28.446677], [4.528322, 4.172229, 36.602363], [4.538898, 4.158828, 44.754188], [5.472983, 5.707031, 22.609553], [5.395769, 5.716022, 30.786857], [5.393576, 5.715168, 38.939369], [5.450627, 5.676519, 47.086271], [3.303738, 2.823505, 30.787037], [3.307924, 2.814668, 38.939369], [3.244937, 2.894484, 47.085887], [0.004024, -0.001485, 24.668959], [0.0, 0.0, 32.82768], [-0.001332, 0.000574, 40.976134], [2.892696, 2.92665, 24.672996], [2.9005, 2.9005, 32.82768], [2.901643, 2.898516, 40.974592], [2.928166, 2.905477, -0.014007], [-0.005943, 0.008921, 28.747323], [0.0, 0.0, 36.902139], [0.008883, -0.01068, 45.051561], [2.901477, 2.908134, 28.747878], [2.9005, 2.9005, 36.902139], [2.890967, 2.897207, 45.044145], [2.92173, 5.681818, 26.693462], [2.931967, 5.655201, 34.86491], [2.930301, 5.653687, 43.021053], [5.772201, 2.762641, 26.700196], [5.769533, 2.754701, 34.86491], [5.771924, 2.751951, 43.018226], [2.871913, 0.147677, 22.619901], [2.866397, 0.148178, 30.782227], [2.869033, 0.145799, 38.939369], [2.887107, 0.104635, 47.091338], [0.030399, 3.048665, 30.785997], [0.031467, 3.046299, 38.939369], [0.010038, 3.003615, 47.137038]]}}, "run_times": ["r²SCAN relaxation of a strained layer in the DFT code, 4 runs (20 atoms): 36 to 138 s each on 16 vCPUs (AMD EPYC, Intel Xeon).", "r²SCAN bands and permittivity of a strained layer in the DFT code, 2 runs (20 atoms): 161 to 166 s each on 16 vCPUs (Intel Xeon).", "r²SCAN, HSE06, dielectric-dependent hybrid and spin–orbit levels of a strained layer in the DFT code, 2 runs (20 atoms): 121 to 303 s each on 16 vCPUs (AMD EPYC, Intel Xeon).", "r²SCAN relaxation of the superlattice (120 atoms): 384 s on 16 vCPUs (Intel Xeon)."]}